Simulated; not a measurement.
{"formula": "Ca3Bi2O7", "space_group": "Cmc2_1", "property": "surface energy and work function", "of": {"face": "(0 1 0)", "termination": "4 O, with O at 0.31 Å beneath it as cut"}, "method": {"name": "r²SCAN on a slab", "program": "dft", "known_error": "In our r²SCAN tests, work functions were 0.2 eV too low on average and up to 0.7 (37 faces of 16 crystals), and five elements' mean surface energies within 21% of measurement; compounds' are untested."}, "notes": ["The surface stress is rough: in our test on one face of a metal, it went from 0.8 to 1.9 N/m with the mesh and the thickness.", "The cut breaks 11.5 Ca–O (2.28 to 2.76 Å) and 6.6 Bi–O (2.22 to 2.23 Å) bonds per nm², for the two new faces together.", "The slab is bare and stoichiometric. A learned potential (PET-OMat) chose its cut and starting positions, from which r²SCAN relaxed it, with its middle held. A reconstruction may have been missed, and no other thickness was tried.", "The values leave out spin–orbit coupling."], "caution": "Some of these results are doubtful; see the notes after them.", "structure": {"cell": {"a": 20.144, "b": 5.811, "c": 6.051}, "sites": [["Ca", "4a", 0, 0.2299, 0], ["Ca", "8b", 0.1958, 0.2394, 0.1231], ["Bi", "8b", 0.1039, 0.2548, 0.5566], ["O", "4a", 0, 0.3892, 0.6286], ["O", "8b", 0.0772, 0.0591, 0.2464], ["O", "8b", 0.135, 0.444, 0.8538], ["O", "8b", 0.2047, 0.1306, 0.4993]], "relaxed_in": "r²SCAN", "starting_structure": "a calculated one from the Materials Project", "slab": {"atoms": 96, "thickness_A": 11.6, "surface_cell": {"a": 6.05, "b": 20.14, "gamma": 90.0}}}, "values": {"surface_energy_J_per_m2": null, "work_function_eV": 4.72, "tensile_surface_stress_averaged_over_directions_N_per_m": 1.8, "outer_atoms_move_out_from_slab_middle_A": {"O": {"least": -0.45, "greatest": -0.14}}}, "ground_state": {"method": "r²SCAN", "program": "dft", "energy_above_hull_meV_per_atom": 64, "magnetic_order": "none"}, "notes_on_the_results": {"notes": ["Relaxed in a learned potential, the crystal would itself distort in this face's cell. That may have lowered the surface energy by up to 0.07 J/m², so it isn't given as a value. The slab's free planes may have distorted too, so its other values are less sure.", "Relaxing forms new Ca–O bonds of 2.34 Å in place of severed ones.", "It moves Ca atoms by up to 1.2 Å, so the values are of a face that has rearranged, and may no longer end as it was cut.", "The remaining notes are on the crystal's structure and ground state.", "By the formula's charges, its Bi has a partly filled s shell, so in the real crystal those ions may split into two valences and open a gap. In our tests BaBiO₃, SrBiO₃ and BiO₂ were metals with one Bi site, but had gaps in lower forms with two."]}, "run_times": {"this_property": ["The learned potential PET-OMat, first guess at the structure, which DFT may not use (24 atoms): 12 s on 4 vCPUs (Intel Xeon).", "The learned potential PET-OMat, screening and relaxations of candidate slabs, 4 runs (at most 112 atoms): from 2.4 min (1 face) to 12 min (14 faces) on 16 vCPUs (AMD EPYC), summing to 23 min.", "r²SCAN relaxation in a fixed cell, 4 runs (cell with vacuum): from 92 s (48 atoms, 21 k-points, 7 steps) to 4.4 min (96 atoms, 12 k-points, 15 steps) on 16 vCPUs (AMD EPYC), summing to 12 min.", "r²SCAN single point, 8 runs: from 78 s (24 atoms, 648 k-points) to 5.0 min (96 atoms, 25 k-points, cell with vacuum) on 16 vCPUs (AMD EPYC), summing to 20 min.", "r²SCAN single point with band energies, 2 runs (48 atoms, cell with vacuum): 1.8 min (54 k-points, bands at 14 k-points) and 3.2 min (50 k-points, bands at 22 k-points) on 16 vCPUs (AMD EPYC).", "Together these used 16 vCPU-hours.", "These runs were for 4 cuts of its faces together."]}}